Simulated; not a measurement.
{"formula": "PdCrSe4", "space_group": "C2/m", "property": "orbital make-up of the electronic states", "method": {"name": "r²SCAN+rVV10, with Löwdin's projections of the states", "program": "our DFT code", "known_error": "In our tests on 61 crystals, our DFT code and VASP agreed within 0.05 eV on a centre and 1 point on a share nine times in ten, but another choice of orbitals often changes a share by 10 to 60% of itself, and typically moves a centre by 0.1 eV, or by 0.3 for an early metal's d and 0.7 for a metal's p."}, "notes": ["Our DFT code projects the states on free atoms' orbitals, made orthogonal by Löwdin's method, and our own script averages over energy, so counts and shares are approximate.", "A shell's centre is the mean energy of the middle 80% of its filled states, over all its element's atoms, and its marks are the means around their 10% and 90% points. Its count includes its share of the bonds, so a formally empty shell has one too.", "Energies are from the Fermi level, and states are counted down to −12 eV, or −17 for Cr 3d and Se 4p. A shell may have gaps between its marks, so its centre is a mean and needn't be a level. Weight in a distant band can pull a mark far out, and the centre too.", "Densities of states are of both spins, and are converged to about 5%, except beside narrow peaks and in dips. Those at the Fermi level are averaged over about 0.1 eV, so beside a steep edge they take in its tail.", "The rest of the states lies in shells that aren't named, such as most elements' outer s, or in no orbital, as between the atoms. Most metals' empty p shells aren't projected on, so their neighbours' counts and shares take in part of that weight.", "These states are calculated without spin–orbit coupling, which would split Se 4p.", "The remaining notes are on the crystal's structure and ground state.", "Without a U, r²SCAN+rVV10 can turn an insulating sulfide or selenide with moments into a metal, as r²SCAN did GaV₄S₈ in our tests, though most such metals had no gap in HSE06 either.", "r²SCAN+rVV10 can give a metal moments that are too large, or that the real one lacks, and can choose the wrong order."], "structure": {"cell": {"a": 12.227, "b": 3.658, "c": 6.319, "beta": 120.37}, "sites": [["Pd", "2a", 0, 0, 0], ["Cr", "2d", 0, 0.5, 0.5], ["Se", "4i", 0.1275, 0, 0.4612], ["Se", "4i", 0.371, 0, 0.042]], "relaxed_in": "r²SCAN+rVV10", "starting_structure": "a calculated one from the Alexandria database"}, "values": {"filled_shells": {"Pd 4d": {"electrons_per_atom": 8.7, "centre_eV": -3.79, "lower_mark_eV": -5.3, "upper_mark_eV": -1.8}, "Cr 3d": {"electrons_per_atom": 4.8, "centre_eV": -1.93, "lower_mark_eV": -4.9, "upper_mark_eV": -0.6}, "Se 4p": {"electrons_per_atom": 4.3, "centre_eV": -2.88, "lower_mark_eV": -5.3, "upper_mark_eV": -0.7}}, "states_at_the_fermi_level_per_eV_per_atom": 0.4, "mean_states_per_eV_per_atom_in_ranges_from_the_fermi_level": {"−1.5 to 0 eV": 0.81, "−0.3 to 0 eV": 0.51, "0 to 0.3 eV": 0.29, "0 to 1.5 eV": 0.33}, "shares_at_the_fermi_level_percent": {"Se 4p": 78, "Cr 3d": 13, "Pd 4d": 5, "the rest": 4}, "states_at_the_fermi_level_per_eV_per_atom_of_its_element": {"Pd 4d": 0.12, "Cr 3d": 0.32, "Se 4p": 0.46}}, "ground_state": {"method": "r²SCAN+rVV10", "program": "our DFT code", "energy_above_hull_meV_per_atom": 34, "magnetic_order": "antiferromagnetic"}, "notes_on_the_results": {"notes": ["Within 1.5 eV of the Fermi level the density of states, per eV and atom and averaged over about 0.1 eV, is highest (1.06) at −0.90 eV. Within 1.5 eV of the Fermi level it is lowest (0.21) at +0.35 eV."]}, "run_times": {"this_property": ["Our DFT code, r²SCAN+rVV10 single point with density of states (12 atoms, 10×10×10 k-mesh, 19×19×19 k-mesh for the density of states, spin-polarised): 4.7 min on 16 vCPUs (AMD EPYC)."]}}